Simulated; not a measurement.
{"material": "amorphous As₂₉Ge₂₈Te₂₃Se₂₀", "family": "selector and phase-change alloys", "design": {"base": "As", "second": "Se", "second_percent": 20, "third": "Te", "third_percent": 23, "fourth": "Ge", "fourth_percent": 28}, "nominal_atomic_percent": {"As": 29.0, "Ge": 28.0, "Se": 20.0, "Te": 23.0}, "method": "A learned potential (a NEP) cooled 6 melts of about 100 atoms (starting temperature 1200 K) at 0.7 K/ps, under 0.3 GPa, and another, PET-MAD, annealed them. r²SCAN+rVV10 then relaxed each glass's atoms and volume at 0 K. The melts were cooled under a load, which was chosen to bring six trial glasses near their measured densities. So fast a quench leaves more disorder than a real glass has, and the composition may really crystallise or unmix. VASP then calculated the cells in r²SCAN+rVV10 at one k-point, without spin. A cell counts as relaxed if no force is over 0.15 eV/Å. A learned potential proposes how the ions follow a strain or a field, and directions in which it slides are pinned. That can leave one cell's modulus a fifth too high. The moduli are Voigt's averages, an upper bound. Neighbours are counted within 0.4 Å of the sum of their covalent radii but not across four-membered rings, and their means are over the atoms. The mean bond length averages each kind of bond's median. The formation energy is from the elements' crystals and molecules, whose runs had their own cutoff and k-meshes, with no correction. The electrons' responses are plain r²SCAN's. The spectrum is of independent electrons on a finer mesh, with the empty bands raised by HSE06's shift. Tauc's line is fitted where α is 100,000 to 400,000 per cm. The index is at 1550 nm, from that spectrum alone. The index leaves out the defects' absorption, below the Tauc gap or under 0.25 eV in r²SCAN. A nearly gapless cell's index can be a fifth from the others'.", "check_against_measurements": {"summary": "Against measurements on chalcogenide films and glasses, this method's mean error, and its root-mean-square error in a change, were: density 3% low and 4% (32 cases, and 1 with no value); Young's modulus 14% low and 20% (32 cases); index 7% high and 11% (18 cases); dielectric constant κ 4% high and 24% (8 cases, and 2 with no value); Tauc gap 22% low and 29% (27 cases). Over amorphous materials of all sorts, they were 1% high and 2% for 50 bond lengths, and 1% high and 13% for 53 coordination numbers. Between like materials the Tauc gap did no better than predicting no change. There were too few cases to judge dielectric constant κ. No formation energy or thermal conductivity was compared.", "properties": {"density": {"bar": "met", "least_change_taken_as_resolved": "10%"}, "Young's modulus": {"bar": "missed, with an error in a change of 20%, against a bar of 13% and 44% for predicting no change", "least_change_taken_as_resolved": "22%"}, "refractive index": {"bar": "missed, with an error in a change of 11%, against a bar of 3.5% and 22% for predicting no change", "least_change_taken_as_resolved": "13%"}, "mean bond length": {"bar": "missed, with an error in a change of 2.7% among films, against a bar of 2% and 22% for predicting no change", "least_change_taken_as_resolved": "4%"}, "mean coordination number": {"bar": "missed, with an error in a change of 13% (15% among films), against a bar of 10% and 69% for predicting no change", "least_change_taken_as_resolved": "17%"}}, "failed": {"Tauc gap, between like materials": "an error in a change of 29%, against a bar of 9% and 24% for predicting no change"}}, "remarks": ["Tauc's line is fitted to the cells' mean r²SCAN spectrum of independent electrons, raised by that much, where α is 100,000 to 400,000 cm⁻¹."], "caution": "Some of these results are doubtful; see the notes after them.", "density_g_per_cm3": {"mean": 4.913, "standard_error": 0.019, "cells": 6}, "youngs_modulus_gpa": {"mean": 23.747, "standard_error": 0.916, "cells": 6}, "refractive_index": {"mean": 3.717, "standard_error": 0.122, "cells": 4}, "static_dielectric_constant": {"mean": 17.36, "standard_error": 1.271, "cells": 4}, "tauc_gap_ev": {"mean": 0.791, "standard_error": 0.03, "cells": 4}, "mean_coordination": {"mean": 2.85, "standard_error": 0.007, "cells": 6}, "mean_bond_length_angstrom": {"mean": 2.521, "standard_error": 0.004, "cells": 6}, "formation_energy_ev_per_atom": {"mean": 0.003, "standard_error": 0.001, "cells": 6}, "reuss_lower_bound_on_youngs_modulus_gpa": 20.894, "neighbours": {"As": {"As": {"number": 1.333, "median_distance_angstrom": 2.499}, "Ge": {"number": 0.948, "median_distance_angstrom": 2.485}, "Se": {"number": 0.201, "median_distance_angstrom": 2.413}, "Te": {"number": 0.546, "median_distance_angstrom": 2.645}}, "Ge": {"As": {"number": 0.982, "median_distance_angstrom": 2.485}, "Ge": {"number": 0.429, "median_distance_angstrom": 2.54}, "Se": {"number": 1.244, "median_distance_angstrom": 2.405}, "Te": {"number": 1.125, "median_distance_angstrom": 2.639}}, "Se": {"As": {"number": 0.292, "median_distance_angstrom": 2.413}, "Ge": {"number": 1.742, "median_distance_angstrom": 2.405}, "Te": {"number": 0.025, "median_distance_angstrom": 2.582}}, "Te": {"As": {"number": 0.688, "median_distance_angstrom": 2.645}, "Ge": {"number": 1.37, "median_distance_angstrom": 2.639}, "Se": {"number": 0.022, "median_distance_angstrom": 2.582}, "Te": {"number": 0.101, "median_distance_angstrom": 2.766}}}, "spectrum": {"note": "Near and below the gap it includes the defect states that so fast a quench leaves.", "photon_energy_ev": [0.3, 0.8, 1.3, 1.8, 2.3, 2.8, 3.3, 3.8], "epsilon_2": [0.0, 1.252, 3.565, 6.997, 9.099, 10.61, 11.757, 12.033]}, "notes_on_the_results": {"remarks": ["Cell 3's response to a field is kept, but is doubtful. Its gap in r²SCAN is under 0.25 eV on the spectrum's finer mesh, and defect levels often inflate such a cell's ε∞, which here is 13.1.", "Where a cell's gap on that mesh is over 0.25 eV, ε∞ is 11.1, 10.8, 11.4.", "HSE06's highest filled and lowest empty levels at Γ, which may be a defect's, lie 0.97, 1.03, 0.82, 0.67 eV apart in the cells. It puts the six levels on each side of the gap 0.37 eV further apart, on average, than r²SCAN does.", "The cells' own indices are 3.613, 3.516, 4.060, 3.670, and those cells' mean density is 4.912 g/cm³.", "These cells' mean spectrum absorbs at the index's wavelength (α is about 10,000 cm⁻¹), so that figure is the real part."]}, "run_times": ["melt and quench on a learned NEP in LAMMPS, and an anneal on PET-MAD-S 1.6, 6 runs (96 to 104 atoms): 746 to 1,380 s each on 4 vCPUs (AMD EPYC, Intel Xeon).", "r²SCAN+rVV10 relaxation in VASP, 6 runs (96 to 104 atoms): 460 to 1,105 s each on 16 vCPUs (AMD EPYC, Intel Xeon).", "r²SCAN response to a field in VASP, 4 runs (96 to 104 atoms): 1,683 to 3,593 s each on 16 vCPUs (AMD EPYC).", "r²SCAN+rVV10 force constants in VASP, 4 runs (96 to 104 atoms): 600 to 730 s each on 16 vCPUs (AMD EPYC).", "r²SCAN+rVV10 elastic constants in VASP, 6 runs (96 to 104 atoms): 670 to 1,202 s each on 16 vCPUs (AMD EPYC, Intel Xeon).", "HSE06 levels in VASP, 4 runs (96 to 104 atoms): 177 to 238 s each on 16 vCPUs (AMD EPYC, Intel Xeon).", "r²SCAN optical spectrum in VASP, 4 runs (96 to 104 atoms): 399 to 735 s each on 16 vCPUs (AMD EPYC, Intel Xeon)."]}